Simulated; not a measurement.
{"about": "The threshold displacement energy is the least kinetic energy that one atom of a crystal has to be given for a defect to be left behind. It decides which ions and electrons damage the crystal in plasma etching, ion implantation and electron microscopy, and it depends strongly on the direction of the kick.", "case": "Ge, bonded to 4 Ge, in Ge (diamond structure), kicked in one direction (random direction 1, along [0.69 1 −0.38], 54° from pointing at a bonded neighbour)", "series": ["Displacing Ge, bonded to 4 Ge, in Ge (diamond structure), as the kick's direction (indexed in cubic axes) changes", "Displacing an atom A, bonded to 4 A, in crystals A of the diamond structure, with the kick's direction fixed (random direction 1, along [0.69 1 −0.38], 54° from pointing at a bonded neighbour), as the crystal changes"], "method": "Born–Oppenheimer molecular dynamics in r²SCAN, in VASP (plane waves to 300 eV, the PAW files Ge, one mean-value k-point, no spin, and Gaussian smearing of 0.1 eV), in a cell of 144 atoms at the lattice constants of r²SCAN. One atom of the relaxed crystal is given the kick, and our own velocity Verlet integrator moves the atoms on VASP's forces. Friction on the half of the atoms that lie farthest from the kick stands in for the rest of the crystal. A trajectory ends once every atom is back on a site of its own element, though not necessarily its first one, or once the damage has stopped changing. What is left is then relaxed, and counts as damage if an atom is still out of place and the cell lies over 0.5 eV above the perfect one. The kick is raised in strides of 20%, or more while no atom gets far, and the first stride that leaves damage is halved. Where an atom first went over 1.8 bonds and came back, at under two thirds of the threshold, the kicks 9.5% on either side are tried too.", "limits": "The nuclei are classical and start at rest, with no thermal or zero-point motion, which would blur the threshold. The electrons stay in their lowest state without spin, so excited states and doping play no part. The cell as a whole is neutral, though a vacancy and an interstitial in it can take opposite charges. Damage counts as lasting if it's still there at the end, however small the barrier to its healing, so much of it may not survive at room temperature. A stronger kick doesn't always leave more damage, and a narrow window of damage can be missed between the kicks that were tried, or below them.", "tests_of_the_method": "The cell's size, the friction and the rules for ending a trajectory were tested without DFT, on 180 thresholds in eight classical models of Si, diamond, SiC, GaN, CdTe, quartz and MgO, against longer runs in cells of about 4,000 atoms with no friction, and with the damage relaxed in both. Of the thresholds for any damage, 60% were the same and 86% within 20%, but 8% differed by over a factor of 1.5, and those for a vacancy and an interstitial did about as well. In the same models a search in steps of 9.5% found a lower window of damage in a tenth of the cases, a median 30% lower. The PAW files' errors at short range are from two free atoms' energy in r²SCAN, in VASP at 400 eV, less that with all electrons, in PySCF. Of 24 relaxed vacancy–interstitial pairs that were drawn at random (in Al2O3, AlN, GaAs, Ge, MgO, Si3N4, SiC, SiGe, SiO2), and run for 0.5 ps at about 250 K, 24 lasted. ", "lab_check": "In tetrahedral semiconductors this method passed its check against measurements. It sets r²SCAN's least threshold for a vacancy and an interstitial, over 10 to 16 directions, against one study's least threshold for each atom, as measured by irradiation with electrons: Si in Si, 10.4 against 12.9 eV (−19%, Loferski and Rappaport, Phys. Rev. 111, 432 (1958)); Ge in Ge, 9.52 against 14.5 eV (−34%, Loferski and Rappaport, Phys. Rev. 111, 432 (1958)); C in diamond, 31.1 against 35 eV (−11%, Phys. Rev. B 14, 3690 (1976)); C in SiC (3C), 18 against 21 eV (−14%, Limoge, C. R. Physique 9, 370 (2008)); As in GaAs, 10.4 against 10 eV (+4%, Barry et al., IEEE Trans. Nucl. Sci. 37, 1726 (1990)); P in InP, 10.4 against 8 eV (+30%, Massarani and Bourgoin, Phys. Rev. B 34, 2470 (1986)); Ga in GaN, 23.7 against 19 eV (+25%, IEEE Trans. Nucl. Sci. (2002)). The median error is 19%, against a pass mark of 25%. Of the 13 pairs whose measured values differ by a factor of 1.5 or more, 11 are in the right order, against a mark of 80%, and the error in their log ratios is 32% of those ratios' size, against a mark of 50%. Our rule for an empty site was changed after InP's first results had been seen. That is 7 of the 14 atoms that were planned, and the rest were left out for their cost and their little use in chips. Indium in InP wasn't among them, as its two measurements disagree (3 to 4 eV, and 6.7), but our 10.4 eV is at least 55% over both, and with 6.7 the pairs' order would just miss its mark. Our damage may be among any element and has to last only a picosecond or less, whereas a measurement is put down to one element, and sees only defects that last far longer.", "crystal_in_r²SCAN": {"name": "Ge (diamond structure)", "axes_in_which_directions_are_indexed_Å": {"a": [5.679, 0.0, 0.0], "b": [0.0, 5.679, 0.0], "c": [0.0, 0.0, 5.679]}, "volume_per_atom_Å³": 22.89, "masses_Da": {"Ge": 72.63}, "shortest_distance_between_the_supercell's_images_Å": 16.6, "the_struck_atom's_bonds_Å": {"Ge": [2.46, 2.46, 2.46, 2.46]}, "the_struck_atom's_Bader_charge": 0.0, "mean_Bader_charges": {"Ge": 0.0}}, "direction": {"name": "random direction 1, along [0.69 1 −0.38], 54° from pointing at a bonded neighbour", "unit_vector": [0.543, 0.784, -0.302], "atoms_near_its_line": [{"element": "Ge", "ahead_Å": 0.77, "aside_Å": 2.33}, {"element": "Ge", "ahead_Å": 1.46, "aside_Å": 1.98}, {"element": "Ge", "ahead_Å": 3.77, "aside_Å": 1.39}, {"element": "Ge", "ahead_Å": 4.54, "aside_Å": 1.26}]}, "threshold_displacement_energy_in_r²SCAN": {"for_any_lasting_damage": {"eV": 26.0, "between_eV": [24.8, 27.1]}, "for_a_vacancy_and_an_interstitial": {"eV": 26.0, "between_eV": [24.8, 27.1]}, "about": "Each is the middle of the two kicks that it lies between. The second needs an empty site: one that is left over when as many sites as possible are each given an atom of their own, within 0.8 of their shortest bond, or 0.65 for an atom of another element that has a nearer site. The second is usually sought up to three times the first, or 153 eV. The first also counts switched bonds and swapped atoms, if they cost over 0.5 eV. Either counts damage among any of the crystal's elements, and not only the struck one."}, "kicks_tried_in_r²SCAN": [{"kick_eV": 6.91, "outcome": "no damage: the crystal healed", "farthest_move_of_the_struck_atom_Å": 2.45, "most_kinetic_energy_of_another_atom_eV": 2.1, "fs": 369, "steps": 69, "drift_in_energy_as_percent_of_the_kick": 0.0}, {"kick_eV": 8.29, "outcome": "no damage: the crystal healed", "farthest_move_of_the_struck_atom_Å": 2.86, "most_kinetic_energy_of_another_atom_eV": 2.3, "fs": 539, "steps": 98, "drift_in_energy_as_percent_of_the_kick": 0.0}, {"kick_eV": 9.95, "outcome": "no damage: the crystal healed", "farthest_move_of_the_struck_atom_Å": 3.37, "most_kinetic_energy_of_another_atom_eV": 2.3, "fs": 568, "steps": 107, "drift_in_energy_as_percent_of_the_kick": -0.2}, {"kick_eV": 11.9, "outcome": "no damage: the crystal healed, after 3 Ge atoms had changed places", "farthest_move_of_the_struck_atom_Å": 5.38, "most_kinetic_energy_of_another_atom_eV": 1.1, "fs": 1076, "steps": 167, "drift_in_energy_as_percent_of_the_kick": -0.3}, {"kick_eV": 14.3, "outcome": "no damage: the crystal healed, after 3 Ge atoms had changed places", "farthest_move_of_the_struck_atom_Å": 5.37, "most_kinetic_energy_of_another_atom_eV": 1.5, "fs": 727, "steps": 126, "drift_in_energy_as_percent_of_the_kick": -0.1}, {"kick_eV": 17.2, "outcome": "no damage: the crystal healed, after 3 Ge atoms had changed places", "farthest_move_of_the_struck_atom_Å": 5.51, "most_kinetic_energy_of_another_atom_eV": 1.3, "fs": 657, "steps": 125, "drift_in_energy_as_percent_of_the_kick": -0.2}, {"kick_eV": 20.6, "outcome": "no damage: the crystal healed, after 3 Ge atoms had changed places", "farthest_move_of_the_struck_atom_Å": 5.65, "most_kinetic_energy_of_another_atom_eV": 2.6, "fs": 749, "steps": 147, "drift_in_energy_as_percent_of_the_kick": -0.4}, {"kick_eV": 24.8, "outcome": "no damage: the crystal healed, after 4 Ge atoms had changed places", "farthest_move_of_the_struck_atom_Å": 5.96, "most_kinetic_energy_of_another_atom_eV": 4.3, "fs": 909, "steps": 178, "drift_in_energy_as_percent_of_the_kick": -0.5}, {"kick_eV": 27.1, "outcome": "damage (empty sites: 1 Ge; atoms between sites or sharing one: 1 Ge)", "farthest_move_of_the_struck_atom_Å": 7.45, "most_kinetic_energy_of_another_atom_eV": 5.3, "stored_energy_eV": 6.22, "fs": 947, "steps": 185, "drift_in_energy_as_percent_of_the_kick": -0.5}, {"kick_eV": 29.7, "outcome": "damage (empty sites: 1 Ge; atoms between sites or sharing one: 1 Ge)", "farthest_move_of_the_struck_atom_Å": 7.54, "most_kinetic_energy_of_another_atom_eV": 6.5, "stored_energy_eV": 6.25, "fs": 1443, "steps": 255, "drift_in_energy_as_percent_of_the_kick": -0.7}], "course_of_the_weakest_damaging_kick_in_r²SCAN": {"kick_eV": 27.1, "columns": ["fs", "the struck atom's distance from its site, Å", "its kinetic energy, eV", "the cell's potential energy, eV"], "rows": [[5.3, 0.45, 26.21, 0.9], [8.01, 0.67, 25.33, 1.76], [12.16, 1.01, 23.94, 3.07], [17.87, 1.45, 22.57, 4.18], [26.72, 2.12, 20.69, 5.71], [39.68, 3.0, 14.5, 10.79], [59.95, 4.02, 10.58, 10.3], [88.25, 5.34, 7.53, 13.74], [133.49, 5.8, 0.08, 17.55], [200.87, 5.59, 0.1, 20.75], [299.93, 5.74, 0.17, 15.93], [443.25, 6.56, 0.85, 14.35], [669.98, 7.26, 0.21, 12.49]], "highest_potential_energy": {"eV": 20.87, "as_percent_of_the_kick": 77, "fs": 190.1, "the_struck_atom's_distance_from_its_site_Å": 5.61}, "most_kinetic_energy_of_another_atom": {"element": "Ge", "eV": 5.25, "fs": 136.5}, "closest_approaches_Å": {"Ge–Ge": 1.87}, "error_of_the_PAW_files_for_two_free_atoms_that_close_as_percent_of_the_kick": {"Ge–Ge": 0.1}}, "what_it_leaves_in_r²SCAN": {"kick_eV": 27.1, "the_struck_atom_ends": "on another site of its own element, 7.2 Å from its start", "empty_sites": [{"element": "Ge", "from_the_struck_atom's_site_Å": 4.02}], "atoms_out_of_place": 1, "those_atoms": [{"atom": "another Ge (number 88)", "moved_Å": 2.48, "nearest_site": "Ge", "from_that_site_Å": 2.44, "from_the_nearest_empty_site_or_its_periodic_image_Å": 8.37, "neighbours_Å": [["Ge", 2.6], ["Ge", 2.61], ["Ge", 2.62], ["Ge", 2.62], ["Ge", 2.92], ["Ge", 2.92], ["Ge", 2.92], ["Ge", 2.92]]}], "atoms_that_took_a_like_atom's_site": 4, "stored_energy_eV": 6.22, "stored_as_percent_of_the_kick": 23}, "energies_by_method": {"about": "Single points in VASP, without spin, on the r²SCAN structures from the kick of 27.1 eV, each less the perfect cell's energy in the same method. They show how far the methods agree on the energies behind the threshold, and aren't thresholds themselves.", "potential_energy_of_its_highest_frame": {"r²SCAN": {"eV": 20.87}, "PBEsol": {"eV": 17.02, "percent_over_r²SCAN": -18.4}, "RPBE": {"eV": 17.76, "percent_over_r²SCAN": -14.9}, "HSE06": {"eV": 21.45, "percent_over_r²SCAN": 2.8}, "with_other_settings": {"r²SCAN on four k-points": {"eV": 20.74, "percent_over_r²SCAN": -0.6}}, "the_methods_agree_on_its_sign": true}, "energy_stored_in_the_relaxed_damage": {"r²SCAN": {"eV": 6.22}, "PBEsol": {"eV": 4.66, "percent_over_r²SCAN": -25.1}, "RPBE": {"eV": 4.68, "percent_over_r²SCAN": -24.8}, "HSE06": {"eV": 6.42, "percent_over_r²SCAN": 3.3}, "with_other_settings": {"r²SCAN on four k-points": {"eV": 6.28, "percent_over_r²SCAN": 0.9}}, "the_methods_agree_on_its_sign": true}, "spin": "In r²SCAN, a start from parallel moments on the atoms around the damage finds no lower state with spin."}, "projectiles_from_r²SCAN's_threshold_for_any_damage": {"about": "The least energy with which each could hand a free atom of this element 26.0 eV, in one head-on collision. These aren't a real ion's thresholds: it loses energy on its way in and pushes on several atoms at once, but in a compound can hand on more by way of another element's atom.", "ions_eV": {"H": 481.0, "He": 131.0, "B": 57.6, "F": 39.5, "Ar": 28.4, "As": 26.0, "Xe": 28.3}, "electron_keV": 557.0}, "doubts": ["Some of these results are doubtful; see the notes after them."], "structures": {"about": "Lengths are in Å, positions are Cartesian, and atoms are counted from 0.", "primitive_cell": {"symbols": ["Ge", "Ge"], "cell": [[0.0, 2.8393, 2.8393], [2.8393, 0.0, 2.8393], [2.8393, 2.8393, 0.0]], "positions": [[4.259, 4.259, 4.259], [5.6786, 5.6786, 5.6786]]}, "struck_atom_of_the_primitive_cell": 0, "supercell_in_primitive_vectors": [[-5, 2, 2], [-2, 5, -1], [-1, -2, -2]], "struck_atom_of_the_supercell": {"number": 0, "starts_at": [12.777, -18.455, -4.259]}, "supercell_after_the_kick_of_27.1_eV": {"symbols": ["Ge", "Ge", "Ge", "Ge", "Ge", "Ge", "Ge", "Ge", "Ge", "Ge", "Ge", "Ge", "Ge", "Ge", "Ge", "Ge", "Ge", "Ge", "Ge", "Ge", "Ge", "Ge", "Ge", "Ge", "Ge", "Ge", "Ge", "Ge", "Ge", "Ge", "Ge", "Ge", "Ge", "Ge", "Ge", "Ge", "Ge", "Ge", "Ge", "Ge", "Ge", "Ge", "Ge", "Ge", "Ge", "Ge", "Ge", "Ge", "Ge", "Ge", "Ge", "Ge", "Ge", "Ge", "Ge", "Ge", "Ge", "Ge", "Ge", "Ge", "Ge", "Ge", "Ge", "Ge", "Ge", "Ge", "Ge", "Ge", "Ge", "Ge", "Ge", "Ge", "Ge", "Ge", "Ge", "Ge", "Ge", "Ge", "Ge", "Ge", "Ge", "Ge", "Ge", "Ge", "Ge", "Ge", "Ge", "Ge", "Ge", "Ge", "Ge", "Ge", "Ge", "Ge", "Ge", "Ge", "Ge", "Ge", "Ge", "Ge", "Ge", "Ge", "Ge", "Ge", "Ge", "Ge", "Ge", "Ge", "Ge", "Ge", "Ge", "Ge", "Ge", "Ge", "Ge", "Ge", "Ge", "Ge", "Ge", "Ge", "Ge", "Ge", "Ge", "Ge", "Ge", "Ge", "Ge", "Ge", "Ge", "Ge", "Ge", "Ge", "Ge", "Ge", "Ge", "Ge", "Ge", "Ge", "Ge", "Ge", "Ge", "Ge", "Ge", "Ge"], "cell": [[11.3572, -8.5179, -8.5179], [11.3572, -8.5179, 8.5179], [-11.3572, -8.5179, -8.5179]], "positions": [[16.96, -14.26, -8.42], [12.94, -18.34, -4.23], [18.32, -15.59, -1.52], [19.81, -14.22, -0.06], [7.11, -12.77, -9.94], [8.53, -11.36, -8.51], [9.97, -12.77, -7.1], [11.42, -11.4, -5.66], [10.0, -15.58, -4.28], [11.43, -14.19, -2.84], [12.91, -12.86, -4.3], [14.2, -11.37, -2.82], [12.94, -15.63, -1.52], [14.21, -14.16, -0.01], [15.66, -12.78, -1.44], [17.03, -11.34, -0.01], [18.47, -9.93, -1.42], [19.9, -8.51, -0.01], [18.43, -12.79, 1.39], [19.89, -11.35, 2.76], [21.36, -9.9, 1.41], [22.8, -8.5, 2.85], [4.23, -9.92, -9.95], [5.68, -8.54, -8.53], [7.1, -9.94, -7.1], [8.54, -8.55, -5.68], [9.89, -7.12, -7.15], [11.43, -5.77, -5.79], [7.12, -12.77, -4.26], [8.54, -11.36, -2.84], [9.97, -9.97, -4.26], [11.34, -8.52, -2.83], [12.79, -7.12, -4.25], [14.21, -5.68, -2.85], [9.97, -12.79, -1.43], [11.35, -11.35, 0.01], [12.77, -9.94, -1.42], [14.18, -8.51, -0.02], [15.62, -7.1, -1.43], [17.04, -5.66, -0.01], [12.77, -12.78, 1.42], [14.19, -11.35, 2.83], [15.59, -9.94, 1.39], [16.96, -8.42, 2.76], [18.48, -7.07, 1.39], [19.9, -5.67, 2.84], [18.38, -9.85, 4.17], [19.9, -8.43, 5.67], [1.44, -9.95, -7.07], [2.85, -8.51, -5.67], [4.25, -7.11, -7.12], [5.68, -5.7, -5.69], [4.26, -9.94, -4.25], [5.68, -8.53, -2.82], [7.09, -7.13, -4.28], [8.53, -5.75, -2.85], [10.06, -4.32, -4.34], [11.5, -2.79, -2.86], [7.11, -9.95, -1.42], [8.46, -8.52, 0.06], [9.93, -7.13, -1.37], [11.35, -5.69, 0.02], [12.8, -4.28, -1.39], [14.21, -2.84, 0.01], [7.1, -12.77, 1.42], [8.46, -11.31, 2.86], [9.92, -9.94, 1.43], [11.34, -8.52, 2.85], [12.77, -7.11, 1.43], [14.18, -5.66, 2.84], [15.62, -4.26, 1.43], [17.04, -2.84, 2.85], [12.77, -9.94, 4.26], [14.18, -8.51, 5.68], [15.59, -7.07, 4.27], [17.04, -5.67, 5.67], [18.44, -7.07, 7.13], [19.9, -5.66, 8.52], [-1.39, -7.07, -7.1], [-0.01, -5.65, -5.66], [1.41, -7.1, -4.26], [2.82, -5.69, -2.83], [4.24, -4.29, -4.28], [5.61, -2.83, -2.84], [1.42, -9.94, -1.43], [2.83, -8.55, 0.02], [4.24, -7.12, -1.41], [7.02, -4.34, -1.34], [8.55, -2.83, -2.84], [8.53, -2.83, 0.07], [10.06, -1.32, -1.34], [11.52, 0.11, 0.04], [4.3, -9.92, 1.43], [5.32, -8.35, 3.04], [6.99, -7.17, 1.54], [8.45, -5.7, 2.86], [9.93, -4.3, 1.46], [11.34, -2.83, 2.85], [6.97, -9.85, 4.22], [8.45, -8.51, 5.67], [9.91, -7.11, 4.26], [11.34, -5.69, 5.67], [12.76, -4.25, 4.27], [14.2, -2.84, 5.68], [12.77, -7.09, 7.1], [14.21, -5.68, 8.5], [15.63, -4.25, 7.09], [17.04, -2.84, 8.51], [-1.45, -4.23, -4.26], [-0.02, -2.83, -2.84], [-1.37, -7.08, -1.39], [0.07, -5.68, 0.05], [1.41, -4.25, -1.42], [2.83, -2.84, 0.0], [4.24, -1.39, -1.4], [5.68, 0.01, 0.02], [1.56, -7.05, 1.51], [3.2, -5.87, 3.04], [4.21, -4.26, 1.46], [5.69, -2.86, 2.84], [7.09, -1.39, 1.45], [8.55, 0.01, 2.84], [3.23, -8.32, 5.49], [5.32, -5.86, 5.49], [6.98, -4.35, 4.31], [8.46, -2.88, 5.66], [9.91, -1.44, 4.27], [11.35, -0.01, 5.68], [9.91, -4.27, 7.09], [11.35, -2.85, 8.49], [12.81, -4.25, 9.91], [14.21, -2.83, 11.34], [-1.46, -1.41, -1.44], [-0.01, -0.01, -0.02], [1.41, -1.42, 1.42], [2.85, -0.02, 2.84], [4.26, 1.43, 1.44], [5.69, 2.85, 2.85], [4.26, -1.44, 4.27], [5.69, 0.0, 5.67], [7.11, 1.43, 4.27], [8.54, 2.84, 5.7], [4.27, 4.28, 4.26], [5.69, 5.7, 5.7]]}}, "notes_on_the_results": {"doubts": ["At 27.1 eV the interstitial went so far that it ends nearer a periodic image of its vacancy than the vacancy itself."]}, "run_times": ["r²SCAN relaxation of the crystal's own cell in VASP (2 atoms): 81 s on 16 vCPUs (AMD EPYC).", "r²SCAN relaxation in VASP (144 atoms): 297 s on 32 vCPUs (AMD EPYC).", "a leg of a r²SCAN trajectory in VASP, 21 runs (144 atoms): 618 to 3,668 s each on 32 vCPUs (AMD EPYC, Intel Xeon).", "r²SCAN relaxation after a trajectory, in VASP, 2 runs (144 atoms): 319 to 707 s each on 32 vCPUs (AMD EPYC).", "single points in VASP (r²SCAN, PBEsol, RPBE), 3 runs (144 atoms): 89 to 164 s each on 32 vCPUs (AMD EPYC, Intel Xeon).", "single point in VASP (r²SCAN), 4 runs (144 atoms): 193 to 355 s each on 32 vCPUs (AMD EPYC, Intel Xeon).", "single points in VASP (r²SCAN, HSE06), 3 runs (144 atoms): 1,159 to 2,253 s each on 32 vCPUs (AMD EPYC, Intel Xeon).", "r²SCAN single point in VASP, with Bader's charges by critic2 (144 atoms): 117 s on 32 vCPUs (AMD EPYC)."]}